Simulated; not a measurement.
{"formula": "Rb2TbTmTe4", "space_group": "P2/m", "property": "effective masses", "method": {"name": "r²SCAN+rVV10 without spin–orbit coupling or phonons, as the bare bands' conductivity masses, averaged over each edge's carriers at 300 K", "program": "Our DFT code and BoltzTraP2 26.3.1", "known_error": "We have no test with 4f electrons in the core, and in our tests against HSE06 with spin–orbit coupling, r²SCAN's mean masses were 8% off for the electrons of 12 semiconductors and 13% off for the holes of nine, which were mostly too light."}, "notes": ["A carrier's mass is the harmonic mean over directions.", "The distance to the next band is the least at one k-point, among the states within 0.1 eV of the edge.", "Spin–orbit coupling on its heavy atoms can change the masses markedly.", "Real 4f levels, which are left out, can lie within the gap, and then take the place of a band edge.", "Coordinates of k are in the reciprocal axes of the conventional cell.", "The remaining notes are on the crystal's structure and ground state.", "Tb and Tm are calculated as trivalent, with their 4f electrons held in the core, so those moments and levels are left out. Their PAW files are pslibrary's, regenerated with an added f projector that was set by agreement with VASP.", "Tm's empty 4f level may really lie below the conduction band, and narrow the gap.", "The ground state leaves out spin–orbit coupling, which may narrow its gap.", "The gap in r²SCAN+rVV10 is typically 20 to 30% too narrow, by our tests."], "structure": {"cell": {"a": 7.728, "b": 4.461, "c": 8.816, "beta": 106.98}, "sites": [["Rb", "1a", 0, 0, 0], ["Rb", "1e", 0.5, 0.5, 0], ["Tb", "1f", 0, 0.5, 0.5], ["Tm", "1g", 0.5, 0, 0.5], ["Te", "2m", 0.2375, 0, 0.7016], ["Te", "2n", 0.2703, 0.5, 0.3002]], "relaxed_in": "r²SCAN+rVV10", "starting_structure": "a calculated one from the Alexandria database"}, "values": {"electron_mass_mₑ": 0.5, "electron_masses_by_direction_mₑ": {"along b": 0.42, "at 3° from a": 0.45, "at 3° from the normal to the ab plane": 0.74}, "electron_density_of_states_mass_mₑ": 1.1, "effective_density_of_conduction_states_at_300_K_per_cm3": 2.8e+19, "conduction_bottom_at": "zone-boundary point k = (0.5, 0.5, −0.5)", "distance_to_the_next_conduction_band_eV": 0.01, "hole_mass_mₑ": 0.51, "hole_masses_by_direction_mₑ": {"along a": 0.37, "along b": 0.37, "normal to the ab plane": 2.6}, "hole_density_of_states_mass_mₑ": 1.0, "effective_density_of_valence_states_at_300_K_per_cm3": 2.7e+19, "valence_top_at": "Γ", "distance_to_the_next_valence_band_eV": 0.0}, "ground_state": {"method": "r²SCAN+rVV10", "program": "our DFT code", "energy_above_hull_meV_per_atom": 0, "magnetic_order_without_4f_moments": "none"}, "notes_on_the_results": {"notes": ["The conduction band comes within 0.02 eV of its bottom at Γ too.", "Two bands meet at the valence top, to within 5 meV."]}, "run_times": {"this_property": ["Our DFT code, r²SCAN+rVV10 single point with band energies, 6 runs (8 atoms, 32 k-points): from 4 s (bands at 63 k-points) to 21 s (bands at 88 k-points) on 16 vCPUs, summing to 69 s.", "BoltzTraP2, band interpolation and Boltzmann transport (8 atoms, 5 bands, 662 irreducible k-points): 23 s on 4 vCPUs (AMD EPYC).", "Together these used 20 vCPU-minutes."]}}